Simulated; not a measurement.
{"material": "amorphous Mg₀.₇Al₀.₃O₁.₁₅ on GaN", "family": "amorphous insulators on GaN and silicon carbide", "design": {"channel": "GaN", "host": "Mg", "guest": "Al", "share": 0.3, "nitrogen": 0}, "what": "one cell of amorphous Mg₀.₇Al₀.₃O₁.₁₅", "formula": "Al18Mg42O69", "method": "Quenched from the melt with the learned potential PET-MAD, which also gave the vibrations, and relaxed with its cell in r²SCAN (our DFT code). The gap with vibrations is from one snapshot, so its difference from the gap at rest is noisy. A gap is at Γ. It passes over one filled level for every 20 anions, and up to as many empty ones that are spread over fewer than ten atoms. The optical permittivity is from r²SCAN in VASP.", "check_against_measurements": {"summary": "Barriers for holes were compared with 18 photoemission values from three groups, mostly of simple oxides on GaN. A change of insulator within one group's values was 0.63 eV off, against 1.03 eV for predicting no change, but among the metal oxides alone it was hardly better than predicting no change. Barriers for electrons failed the same check (1.6 eV off, no better than no change), and oxynitrides, the interface's own dipole and the other properties are unchecked.", "properties": {"barrier for holes": {"bar": "missed, with an error in a change of 0.63 eV, where 0.5 was allowed and predicting no change gives 1.03", "least_change_taken_as_resolved": "0.65 eV"}}, "failed": {"barrier for electrons": "an error in a change of 1.63 eV, against a bar of 0.50 and 1.60 for predicting no change"}}, "known_limit": "Against 12 measured cases on GaN and SiC, ten of this method's conduction edges were within about 0.8 eV, as often high as low. MgO's was about 3 eV too low, and that of an oxide of Al and Ti 1.5 eV too high. So a change in the barrier for electrons between insulators was no better than predicting none.", "caveats": ["By our own rule, a cell is partly crystallised if its cations' strongest Bragg peak is over half a perfect crystal's. Glassy ones have 0.15 to 0.4 of it, and some lie between.", "The hybrid's gaps of these glasses can miss those of real films by about 2 eV either way. Silica's is 9.9 eV against a measured 8.9 (Afanas'ev and Stesmans, 2000), and MgO's barriers on GaN are 2.3 eV for holes and 0.1 for electrons, against a measured 1.2 and 2.8 (Supardan and colleagues, 2019)."], "quench_ps": 14.4, "partly_crystallised": false, "density_g_cm3": 2.886, "optical_permittivity_zz": 2.784, "gap_ev": {"r2scan": 3.507, "hse06": 4.513, "dielectric_dependent_pbe0": 6.29, "dielectric_dependent_pbe0_with_vibrations": 5.959}, "cations": {"Al": {"anions_around": 4.111, "median_bond_angstrom": 1.774}, "Mg": {"anions_around": 4.476, "median_bond_angstrom": 2.014}}, "largest_force_left_ev_angstrom": 0.039, "structure_from_learned_potential": {"lattice_angstrom": [[11.502, 0.0, 0.0], [0.0, 11.502, 0.0], [0.0, 0.0, 11.502]], "sites_fractional": [["O", 0.9063, 0.1305, 0.6629], ["O", 0.4209, 0.5751, 0.0681], ["Al", 0.8675, 0.7325, 0.8068], ["O", 0.955, 0.6991, 0.2544], ["O", 0.6778, 0.1963, 0.8288], ["Mg", 0.6283, 0.8385, 0.7589], ["O", 0.1819, 0.6794, 0.3912], ["Mg", 0.3423, 0.6143, 0.6627], ["O", 0.8378, 0.4564, 0.3267], ["Al", 0.1569, 0.9477, 0.4287], ["O", 0.6461, 0.5638, 0.0668], ["Mg", 0.4956, 0.1759, 0.939], ["O", 0.3877, 0.1572, 0.5693], ["Al", 0.528, 0.6456, 0.1706], ["O", 0.7397, 0.2726, 0.5778], ["Al", 0.7173, 0.067, 0.9018], ["O", 0.1314, 0.2353, 0.6933], ["Mg", 0.0884, 0.7133, 0.5288], ["Mg", 0.9588, 0.9274, 0.9266], ["O", 0.1459, 0.6689, 0.1243], ["Al", 0.3933, 0.049, 0.6749], ["Al", 0.1336, 0.3423, 0.903], ["Al", 0.4133, 0.8712, 0.299], ["Al", 0.1175, 0.6332, 0.808], ["O", 0.0575, 0.9264, 0.3132], ["O", 0.8503, 0.0642, 0.977], ["Mg", 0.5294, 0.4414, 0.052], ["O", 0.0467, 0.8808, 0.0663], ["O", 0.4153, 0.093, 0.8193], ["Mg", 0.9068, 0.8511, 0.3323], ["Al", 0.3347, 0.0214, 0.0887], ["O", 0.2043, 0.3599, 0.4809], ["O", 0.4669, 0.5939, 0.78], ["O", 0.5398, 0.8769, 0.3888], ["O", 0.6151, 0.7721, 0.1283], ["O", 0.3115, 0.441, 0.6701], ["Mg", 0.701, 0.7041, 0.9862], ["O", 0.7028, 0.536, 0.571], ["Mg", 0.5987, 0.65, 0.4653], ["Al", 0.8061, 0.7906, 0.5397], ["Mg", 0.7487, 0.0455, 0.3844], ["Mg", 0.8099, 0.2986, 0.2719], ["O", 0.6186, 0.0707, 0.5148], ["Mg", 0.0564, 0.1709, 0.312], ["Mg", 0.9037, 0.2639, 0.5557], ["Mg", 0.1792, 0.7958, 0.9944], ["Mg", 0.8798, 0.5496, 0.6121], ["O", 0.5711, 0.5829, 0.3059], ["O", 0.936, 0.2495, 0.3906], ["O", 0.2724, 0.9643, 0.7202], ["O", 0.4538, 0.1603, 0.3349], ["O", 0.5883, 0.4009, 0.7112], ["O", 0.7113, 0.9829, 0.7777], ["Mg", 0.9403, 0.2023, 0.0258], ["Al", 0.2166, 0.3917, 0.3317], ["Mg", 0.3488, 0.6303, 0.3692], ["O", 0.8436, 0.9335, 0.4811], ["O", 0.5749, 0.3419, 0.175], ["O", 0.165, 0.4046, 0.0453], ["O", 0.7155, 0.1565, 0.2601], ["Mg", 0.5218, 0.4205, 0.3106], ["O", 0.7141, 0.6931, 0.8089], ["Mg", 0.0146, 0.4427, 0.1323], ["O", 0.8781, 0.8237, 0.683], ["Mg", 0.4249, 0.6687, 0.9205], ["Mg", 0.6272, 0.576, 0.7282], ["Mg", 0.2947, 0.11, 0.3194], ["O", 0.9815, 0.1055, 0.1667], ["Mg", 0.7237, 0.1253, 0.6698], ["Mg", 0.9428, 0.9682, 0.6156], ["O", 0.2868, 0.9386, 0.9683], ["Al", 0.0738, 0.9825, 0.1718], ["O", 0.5129, 0.3467, 0.914], ["O", 0.3515, 0.4599, 0.3309], ["O", 0.0945, 0.4831, 0.2854], ["O", 0.2124, 0.0494, 0.1723], ["O", 0.7425, 0.7379, 0.3982], ["O", 0.487, 0.9294, 0.6588], ["O", 0.7846, 0.9323, 0.2505], ["Mg", 0.2492, 0.5577, 0.0505], ["O", 0.112, 0.4707, 0.8188], ["Mg", 0.8399, 0.6152, 0.3505], ["Mg", 0.7814, 0.4613, 0.062], ["Mg", 0.3735, 0.4309, 0.5117], ["Mg", 0.8015, 0.058, 0.1466], ["O", 0.9886, 0.2791, 0.8783], ["O", 0.4074, 0.7294, 0.2473], ["O", 0.5315, 0.3424, 0.4768], ["O", 0.9213, 0.676, 0.5061], ["Al", 0.0152, 0.1669, 0.766], ["Mg", 0.9267, 0.4671, 0.871], ["O", 0.398, 0.1618, 0.0792], ["Al", 0.6519, 0.3427, 0.8389], ["O", 0.4316, 0.6035, 0.5173], ["O", 0.8831, 0.3302, 0.1173], ["Al", 0.6492, 0.3894, 0.5705], ["O", 0.1598, 0.102, 0.4345], ["O", 0.9424, 0.6029, 0.7666], ["O", 0.0914, 0.888, 0.5547], ["Al", 0.1006, 0.6461, 0.2685], ["Mg", 0.1406, 0.8626, 0.7191], ["O", 0.3009, 0.9331, 0.379], ["Al", 0.5716, 0.9177, 0.5326], ["O", 0.6541, 0.7978, 0.5886], ["O", 0.5156, 0.8184, 0.9046], ["Mg", 0.2182, 0.204, 0.5526], ["O", 0.9303, 0.5484, 0.0282], ["Mg", 0.6646, 0.8229, 0.2795], ["Mg", 0.4324, 0.424, 0.7812], ["Mg", 0.3983, 0.9163, 0.8386], ["Mg", 0.2253, 0.0703, 0.8522], ["Mg", 0.1406, 0.407, 0.6477], ["Mg", 0.9649, 0.7134, 0.0753], ["O", 0.7617, 0.4287, 0.8887], ["Mg", 0.9813, 0.4156, 0.4045], ["O", 0.8543, 0.7859, 0.9547], ["O", 0.4408, 0.951, 0.1703], ["Mg", 0.5525, 0.9046, 0.0509], ["Al", 0.5085, 0.1814, 0.4719], ["O", 0.6151, 0.0601, 0.0174], ["O", 0.0657, 0.7781, 0.853], ["O", 0.1999, 0.2611, 0.2576], ["Mg", 0.2472, 0.2483, 0.0946], ["O", 0.9781, 0.4191, 0.5761], ["O", 0.179, 0.6776, 0.6708], ["O", 0.2499, 0.657, 0.9062], ["O", 0.2081, 0.2146, 0.9325], ["O", 0.0555, 0.0255, 0.8143], ["Mg", 0.5505, 0.1754, 0.1938]]}, "structure_after_r2scan": {"lattice_angstrom": [[11.366, -0.204, -0.16], [-0.204, 11.449, 0.115], [-0.16, 0.115, 11.548]], "sites_fractional": [["O", 0.9006, 0.1259, 0.6736], ["O", 0.4369, 0.5794, 0.0752], ["Al", 0.8712, 0.7304, 0.8072], ["O", 0.9346, 0.6705, 0.2375], ["O", 0.6768, 0.1949, 0.8375], ["Mg", 0.6301, 0.8302, 0.7576], ["O", 0.1652, 0.6673, 0.3969], ["Mg", 0.3474, 0.6153, 0.6642], ["O", 0.7919, 0.4448, 0.3342], ["Al", 0.1498, 0.9487, 0.43], ["O", 0.693, 0.5639, 0.083], ["Mg", 0.5069, 0.177, 0.9429], ["O", 0.3772, 0.1563, 0.5721], ["Al", 0.507, 0.6615, 0.1919], ["O", 0.7471, 0.2826, 0.5945], ["Al", 0.7172, 0.0603, 0.8984], ["O", 0.1127, 0.2397, 0.6797], ["Mg", 0.0907, 0.7195, 0.5349], ["Mg", 0.9629, 0.929, 0.9299], ["O", 0.146, 0.6593, 0.135], ["Al", 0.3995, 0.0462, 0.6759], ["Al", 0.1437, 0.3481, 0.8998], ["Al", 0.4091, 0.8798, 0.3119], ["Al", 0.1204, 0.6347, 0.8091], ["O", 0.0542, 0.9051, 0.3155], ["O", 0.8541, 0.0616, 0.9724], ["Mg", 0.5565, 0.4515, 0.0634], ["O", 0.0534, 0.8776, 0.0683], ["O", 0.4307, 0.0928, 0.8189], ["Mg", 0.9024, 0.8113, 0.3351], ["Al", 0.3367, 0.0214, 0.0969], ["O", 0.2103, 0.3544, 0.4784], ["O", 0.472, 0.5897, 0.7855], ["O", 0.5393, 0.8861, 0.3965], ["O", 0.6098, 0.7723, 0.1428], ["O", 0.3105, 0.4424, 0.6701], ["Mg", 0.6998, 0.7124, 0.991], ["O", 0.7005, 0.5408, 0.5765], ["Mg", 0.5994, 0.6531, 0.4699], ["Al", 0.8047, 0.7971, 0.5385], ["Mg", 0.8173, 0.0685, 0.3633], ["Mg", 0.758, 0.3107, 0.2389], ["O", 0.6012, 0.0806, 0.5391], ["Mg", 0.0509, 0.1833, 0.3065], ["Mg", 0.9107, 0.2627, 0.5641], ["Mg", 0.1839, 0.7973, 0.9976], ["Mg", 0.8805, 0.5601, 0.5909], ["O", 0.5733, 0.5801, 0.3042], ["O", 0.9207, 0.2281, 0.3961], ["O", 0.2744, 0.9677, 0.7284], ["O", 0.4476, 0.1677, 0.3403], ["O", 0.5787, 0.3942, 0.7078], ["O", 0.7036, 0.9816, 0.7751], ["Mg", 0.9384, 0.2022, 0.0316], ["Al", 0.2106, 0.3912, 0.3312], ["Mg", 0.3305, 0.6323, 0.3792], ["O", 0.8361, 0.943, 0.4824], ["O", 0.5832, 0.339, 0.1865], ["O", 0.1774, 0.4053, 0.0424], ["O", 0.7124, 0.1439, 0.2465], ["Mg", 0.5157, 0.4164, 0.315], ["O", 0.7147, 0.6906, 0.8148], ["Mg", 0.0275, 0.4435, 0.1178], ["O", 0.8751, 0.8297, 0.6883], ["Mg", 0.4278, 0.665, 0.9202], ["Mg", 0.6349, 0.5667, 0.7357], ["Mg", 0.2865, 0.1151, 0.3214], ["O", 0.9825, 0.103, 0.1698], ["Mg", 0.7197, 0.1271, 0.6715], ["Mg", 0.9405, 0.9718, 0.6161], ["O", 0.3021, 0.9375, 0.9745], ["Al", 0.0683, 0.9759, 0.1791], ["O", 0.5277, 0.354, 0.9236], ["O", 0.3456, 0.4678, 0.3249], ["O", 0.0789, 0.4689, 0.2846], ["O", 0.2125, 0.0456, 0.1739], ["O", 0.7397, 0.7332, 0.3888], ["O", 0.4812, 0.9169, 0.6628], ["O", 0.8083, 0.928, 0.2459], ["Mg", 0.2571, 0.5615, 0.0621], ["O", 0.1167, 0.4711, 0.8089], ["Mg", 0.7551, 0.5956, 0.2724], ["Mg", 0.8086, 0.4674, 0.0262], ["Mg", 0.3747, 0.43, 0.5161], ["Mg", 0.784, 0.0446, 0.1316], ["O", 0.998, 0.2763, 0.8839], ["O", 0.395, 0.7358, 0.2617], ["O", 0.5292, 0.3442, 0.4795], ["O", 0.9242, 0.7026, 0.5048], ["Al", 0.0153, 0.1646, 0.7727], ["Mg", 0.9388, 0.4625, 0.8428], ["O", 0.4052, 0.1616, 0.0807], ["Al", 0.6534, 0.3407, 0.8323], ["O", 0.4298, 0.6051, 0.517], ["O", 0.882, 0.3364, 0.1131], ["Al", 0.6514, 0.3915, 0.5725], ["O", 0.1492, 0.1029, 0.4269], ["O", 0.9467, 0.6078, 0.752], ["O", 0.0924, 0.8952, 0.5609], ["Al", 0.0826, 0.633, 0.2722], ["Mg", 0.14, 0.8659, 0.724], ["O", 0.2965, 0.9371, 0.3872], ["Al", 0.5731, 0.9237, 0.5405], ["O", 0.6531, 0.7973, 0.5861], ["O", 0.5224, 0.8128, 0.9109], ["Mg", 0.2094, 0.1987, 0.553], ["O", 0.9593, 0.5446, 0.9976], ["Mg", 0.6668, 0.8489, 0.2906], ["Mg", 0.4299, 0.4188, 0.7864], ["Mg", 0.407, 0.9147, 0.8397], ["Mg", 0.2399, 0.0751, 0.8558], ["Mg", 0.1392, 0.41, 0.6355], ["Mg", 0.9705, 0.707, 0.0676], ["O", 0.7687, 0.4357, 0.8627], ["Mg", 0.9443, 0.4102, 0.3895], ["O", 0.8582, 0.7847, 0.9548], ["O", 0.4459, 0.9561, 0.1821], ["Mg", 0.5426, 0.8998, 0.0566], ["Al", 0.5003, 0.1839, 0.4801], ["O", 0.6236, 0.047, 0.0193], ["O", 0.0692, 0.7761, 0.8568], ["O", 0.2005, 0.2639, 0.2504], ["Mg", 0.2597, 0.2541, 0.0902], ["O", 0.9771, 0.4283, 0.5585], ["O", 0.1878, 0.6853, 0.6767], ["O", 0.2536, 0.6575, 0.9162], ["O", 0.2344, 0.2307, 0.9185], ["O", 0.0658, 0.0294, 0.8253], ["Mg", 0.544, 0.1674, 0.2039]]}, "run_times": ["r²SCAN and HSE06 on the channel's crystal in our DFT code (4 atoms): 11 s on 16 vCPUs (Intel Xeon).", "melt, quench and vibrations of the glass with PET-MAD, 6 runs (129 atoms): 3,215 to 3,412 s each on 4 vCPUs (AMD EPYC).", "r²SCAN relaxation of the glass in our DFT code, 6 runs (129 atoms): 93 to 545 s each on 16 vCPUs (AMD EPYC, Intel Xeon).", "levels of the glass in our DFT code, once with HSE06 and twice with dielectric-dependent PBE0, 6 runs (129 atoms): 276 to 616 s each on 16 vCPUs (AMD EPYC, Intel Xeon).", "melt and quench of the insulator on the channel with PET-MAD, 10 runs (306 atoms): 802 to 1,807 s each on 16 vCPUs (AMD EPYC, Intel Xeon).", "r²SCAN relaxation of the stack in our DFT code, 10 runs (396 atoms): 288 to 1,041 s each on 16 vCPUs (AMD EPYC, Intel Xeon)."]}